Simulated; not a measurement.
{"formula": "Nd3CoGaS7", "space_group": "P6_3", "property": "lattice thermal conductivity", "of": {"temperature_K": 300}, "method": {"name": "harmonic phonons by finite displacements in r²SCAN", "program": "Our DFT code for the forces and phonopy 4.13 for the interpolation, with our own scripts for the force constants and sums"}, "notes": ["Its magnetic state has less symmetry than its space group, as has any distortion that comes with it, which can split modes, and where it makes two kinds of one named point, the softer is listed.", "Our tests of these vibrations against measurement had no crystal with a partly filled 4f shell in the core.", "The remaining notes are on the crystal's structure and ground state.", "Nd is calculated as trivalent, with its 4f electrons held in the core, so their moment and levels are left out. Its PAW file is pslibrary's, regenerated with an added f projector that was set by agreement with VASP.", "r²SCAN can choose the wrong magnetic order, or give one to a crystal that really has none."], "caution": "Some of these results are doubtful; see the notes after them.", "values": {"conductivity_W_per_m_K": null}, "structure": {"cell": {"a": 9.908, "c": 6.2}, "sites": [["Nd", "6c", 0.1545, 0.3762, 0], ["Co", "2a", 0, 0, 0.1854], ["Ga", "2b", "1/3", "2/3", 0.5765], ["S", "2b", "1/3", "2/3", 0.2148], ["S", "6c", 0.0972, 0.2301, 0.4192], ["S", "6c", 0.0922, 0.5697, 0.7244]], "relaxed_in": "r²SCAN", "starting_structure": "a calculated one from the Materials Project"}, "ground_state": {"method": "r²SCAN", "program": "our DFT code", "energy_above_hull_meV_per_atom": 11, "magnetic_order_without_4f_moments": "antiferromagnetic", "kind_of_order_is_decided_in_this_method": false}, "notes_on_the_results": {"notes": ["No conductivity was calculated, since the Boltzmann equation needs every phonon to be real.", "Harmonic force constants are symmetric, but those from this crystal's frozen waves depart from that by up to 1.4 eV/Å², where under 0.01 is usual. So the waves' forces are unsound, perhaps because the electrons didn't keep one state as the atoms moved, and they don't show whether the crystal would distort. None of the spectrum's numbers counts as a value.", "There are imaginary modes at 4 of the 8 wavevectors that were calculated. The lowest calculated mode is 398i cm⁻¹ at M. It has 43% of its kinetic energy on S, 43% on Co and 14% on Nd. Co moves furthest.", "In a magnet with a gap, an imaginary mode of over half the spectrum's highest frequency may mean that the electrons' calculated state is itself unstable, or nearly so, to another order of charges or orbitals. Its size may then be far off, and it needn't show that the real crystal distorts.", "The remaining notes are on the crystal's structure and ground state.", "In its magnetic order, a distortion shifts atoms by up to 0.02 Å, which is averaged out in the structure that is given.", "Without a U, the gap in r²SCAN of a compound with moments on an open d shell can be several times too narrow."], "on_the_method": {"known_error": "This calculation's forces are unsound, so the errors that the method had in our tests don't apply to it."}}, "run_times": {"this_property": ["Our DFT code, r²SCAN single point, 114 runs (spin-polarised): from 5.5 min (48 atoms, 64 k-points) to 24 min (96 atoms, 32 k-points) on 16 vCPUs, summing to 17 h.", "Our DFT code, r²SCAN single point, 211 runs (96 atoms, 32 k-points, spin-polarised): 3.4 to 28 min each on 32 vCPUs, summing to 35 h.", "Our DFT code, PBEsol+U single point, 4 runs (48 atoms, spin-polarised): from 79 s (12 k-points) to 4.9 min (48 k-points) on 16 vCPUs (AMD EPYC), summing to 13 min.", "Our DFT code, PBEsol+U search for the lowest filling of the orbitals (48 atoms, 4 k-points, spin-polarised, light settings): 6.5 min on 4 vCPUs (AMD EPYC).", "Our DFT code, PBEsol+U relaxation (48 atoms, 24 k-points, spin-polarised, 7 steps): 20 min on 16 vCPUs (AMD EPYC).", "Our DFT code, PBEsol+U single point with band energies, 2 runs (48 atoms, 40 k-points, spin-polarised): 3.5 min (bands at 23 k-points) and 6.8 min (bands at 56 k-points) on 16 vCPUs (AMD EPYC).", "Our DFT code, PBEsol+U DFPT permittivity and Born charges with their ground state (48 atoms, 40 k-points, spin-polarised): 5.2 h on 32 vCPUs (Intel Xeon).", "phonopy, phonon spectrum and thermal properties from given force constants (24 atoms): 9 s on 4 vCPUs (AMD EPYC).", "phonopy, phonon density of states from given force constants (24 atoms): 4 s on 4 vCPUs (AMD EPYC).", "Together these used 1570 vCPU-hours."]}}